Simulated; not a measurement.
{"formula": "Sr2CdWO6", "space_group": "I4/m", "property": "infrared spectrum", "method": {"name": "r²SCAN, from the harmonic vibrations at Γ and the Born charges", "program": "dft", "known_error": "In our tests of r²SCAN on 200 measured infrared and Raman lines of 41 crystals, half of the frequencies were within 1.6% and nine in ten within 7%, soft ones worst, but no intensity was compared with a measurement."}, "notes": ["By symmetry, the optical modes are 3Ag + 3Bg + 3Eg, seen in Raman spectra alone; 4Au + 5Eu, seen in infrared spectra alone; and Bu, seen in neither.", "Only a few kinds of bond are examined in naming a mode's motion, so it may also stretch others.", "An imaginary frequency means that in r²SCAN the crystal would distort along that vibration.", "The lines are at their harmonic, transverse frequencies, and a negative one is imaginary. Stability away from Γ wasn't calculated. Intensities are areas, averaged over directions and for a mole of the formula as it's written. A relative one has the largest as 100, and is null where symmetry forbids the line. Brackets give the direction of the field that is absorbed. Only the main shares of the kinetic energy are given.", "The values leave out spin–orbit coupling.", "The remaining notes are on the crystal's structure and ground state.", "A real form can lie above another if it is made at high pressure or temperature. DFT can also misrank two forms, as r²SCAN puts rutile above anatase, and hcp Co above bcc.", "In a wide-gap oxide of Ti, V, Nb, Ta, Mo or W, the gap in r²SCAN is typically 0 to 15% below the measured edge of absorption, by our tests."], "caution": "The crystal's structure or ground state is in some doubt; see the notes after the results.", "values": {"infrared_active_lines": 9, "strongest_line_cm-1": null, "as_calculated_for_the_unstable_structure": {"strongest_line_cm-1": 588, "its_intensity_km_per_mol": 3083, "total_intensity_km_per_mol": 10402, "highest_polar_longitudinal_frequency_cm-1": 757, "lines": [{"frequency_cm-1": -85, "symmetry": "Eg", "relative_intensity": null, "raman_active": true, "kinetic_energy": "O 83%, Sr 17%", "motion": "turns WO₆ groups"}, {"frequency_cm-1": 97, "symmetry": "Eu (⊥ c)", "relative_intensity": 32, "raman_active": false, "kinetic_energy": "Sr 57%, O 29%"}, {"frequency_cm-1": 137, "symmetry": "Eg", "relative_intensity": null, "raman_active": true, "kinetic_energy": "Sr 83%, O 17%"}, {"frequency_cm-1": 141, "symmetry": "Bg", "relative_intensity": null, "raman_active": true, "kinetic_energy": "Sr 100%"}, {"frequency_cm-1": 146, "symmetry": "Eu (⊥ c)", "relative_intensity": 19, "raman_active": false, "kinetic_energy": "Cd 66%, O 23%"}, {"frequency_cm-1": 149, "symmetry": "Au (∥ c)", "relative_intensity": 2, "raman_active": false, "kinetic_energy": "Sr 65%, Cd 22%"}, {"frequency_cm-1": 187, "symmetry": "Au (∥ c)", "relative_intensity": 16, "raman_active": false, "kinetic_energy": "Cd 55%, O 21%, W 20%"}, {"frequency_cm-1": 224, "symmetry": "Eu (⊥ c)", "relative_intensity": 0, "raman_active": false, "kinetic_energy": "O 73%, W 16%", "motion": "bends WO₆ groups"}, {"frequency_cm-1": 248, "symmetry": "Ag", "relative_intensity": null, "raman_active": true, "kinetic_energy": "O 100%", "motion": "turns WO₆ groups"}, {"frequency_cm-1": 263, "symmetry": "Bu", "relative_intensity": null, "raman_active": false, "kinetic_energy": "O 100%", "motion": "bends WO₆ groups"}, {"frequency_cm-1": 292, "symmetry": "Au (∥ c)", "relative_intensity": 50, "raman_active": false, "kinetic_energy": "O 63%, W 34%", "motion": "bends WO₆ groups"}, {"frequency_cm-1": 294, "symmetry": "Eu (⊥ c)", "relative_intensity": 71, "raman_active": false, "kinetic_energy": "O 62%, W 33%", "motion": "bends WO₆ groups"}, {"frequency_cm-1": 417, "symmetry": "Eg", "relative_intensity": null, "raman_active": true, "kinetic_energy": "O 100%", "motion": "bends WO₆ groups"}, {"frequency_cm-1": 441, "symmetry": "Bg", "relative_intensity": null, "raman_active": true, "kinetic_energy": "O 100%", "motion": "bends WO₆ groups"}, {"frequency_cm-1": 584, "symmetry": "Bg", "relative_intensity": null, "raman_active": true, "kinetic_energy": "O 100%", "motion": "stretches W–O antisymmetrically"}, {"frequency_cm-1": 588, "symmetry": "Eu (⊥ c)", "relative_intensity": 100, "raman_active": false, "kinetic_energy": "O 97%", "motion": "stretches W–O antisymmetrically"}, {"frequency_cm-1": 589, "symmetry": "Ag", "relative_intensity": null, "raman_active": true, "kinetic_energy": "O 100%", "motion": "stretches W–O antisymmetrically"}, {"frequency_cm-1": 615, "symmetry": "Au (∥ c)", "relative_intensity": 48, "raman_active": false, "kinetic_energy": "O 97%", "motion": "stretches W–O antisymmetrically"}, {"frequency_cm-1": 838, "symmetry": "Ag", "relative_intensity": null, "raman_active": true, "kinetic_energy": "O 100%", "motion": "stretches W–O symmetrically"}]}}, "structure": {"cell": {"a": 5.724, "c": 8.325}, "sites": [["Sr", "4d", 0, 0.5, 0.25], ["Cd", "2a", 0, 0, 0], ["W", "2b", 0, 0, 0.5], ["O", "4e", 0, 0, 0.2691], ["O", "8h", 0.2082, 0.3356, 0]], "relaxed_in": "r²SCAN", "starting_structure": "a calculated one from the Materials Project"}, "ground_state": {"method": "r²SCAN", "program": "dft", "energy_above_hull_meV_per_atom": 17, "magnetic_order": "none"}, "notes_on_the_results": {"notes": ["No line or strength counts as a value, since the structure is unstable.", "The Born charges, as means over directions and each element's atoms, are 2.55 for Sr, 2.93 for Cd, 7.44 for W and −2.58 for O. A line's dipole needn't follow from the mean Born charges, since their principal values run from −4.27 to −1.66 for O.", "The remaining notes are on the crystal's structure and ground state.", "The crystal lies 17 meV per atom above another structure of this formula, one from the Materials Project in space group P2_1/c."]}, "run_times": {"this_property": ["r²SCAN DFPT Γ-point phonons, permittivity and Born charges with their ground state (10 atoms, 4×4×4 k-mesh, further k-points of its own for the field's response): 94 s on 4 vCPUs (Intel Xeon Platinum 8375C)."]}}